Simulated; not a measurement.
{"formula": "C18H10Cr2O6", "space_group": "P2_1/c", "property": "magnetic ground state among collinear orders", "method": {"name": "r²SCAN+rVV10", "program": "dft", "known_error": "On insulators without a U in our tests, it told rightly whether a magnet has a net moment or is an antiferromagnet in 124 of 135, missed measured ordered moments by 0.4 μB on average, and gave an order to 9 of 22 that really have none. Its competing phases and elements may have used any of our builds. Put on one zero, their energies agreed within 0.13 meV per atom in nine of ten, but about one magnetic run in fifty ended in another state."}, "notes": ["In a crystal of molecules, the gap in r²SCAN+rVV10 was typically 35 to 45% narrower than by G₀W₀ in our tests."], "values": {"magnetic_order": "none", "kind_of_order_is_decided_in_this_method": true, "net_moment_μB_per_formula_unit": 0.0}, "structure": {"cell": {"a": 10.668, "b": 10.46, "c": 7.113, "beta": 106.2}, "sites": [["Cr", "4e", 0.2405, 0.0166, 0.4203], ["H", "4e", 0.0318, 0.6822, 0.8191], ["H", "4e", 0.1458, 0.1189, 0.7514], ["H", "4e", 0.2525, 0.7304, 0.4273], ["H", "4e", 0.3678, 0.0333, 0.8493], ["H", "4e", 0.4248, 0.6639, 0.1937], ["C", "4e", 0.067, 0.5264, 0.0318], ["C", "4e", 0.1016, 0.637, 0.9402], ["C", "4e", 0.1363, 0.0858, 0.1963], ["C", "4e", 0.1654, 0.0326, 0.6816], ["C", "4e", 0.2283, 0.6867, 0.0007], ["C", "4e", 0.2939, 0.5168, 0.2395], ["C", "4e", 0.3262, 0.6268, 0.1511], ["C", "4e", 0.3265, 0.1688, 0.4726], ["C", "4e", 0.3495, 0.5334, 0.778], ["O", "4e", 0.0725, 0.1315, 0.0525], ["O", "4e", 0.3818, 0.235, 0.0094], ["O", "4e", 0.4166, 0.5683, 0.6854]], "relaxed_in": "r²SCAN+rVV10", "starting_structure": "a measured one from the Crystallography Open Database"}, "ground_state": {"method": "r²SCAN+rVV10", "program": "dft", "energy_above_hull_meV_per_atom": 374}, "notes_on_the_results": {"notes": ["No moments survive from a start with parallel spins."]}}